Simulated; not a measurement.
{"formula": "Sr2NiPtAl4", "space_group": "Amm2", "property": "relaxed structure and formation energy", "method": {"name": "r²SCAN", "program": "dft", "known_error": "On alloys and other crystals with few anions or none in our tests, it missed measured formation enthalpies by 0.05 eV per atom and volumes by 1.5% on average. Its competing phases and elements may have used any of our builds. Put on one zero, their energies agreed within 0.13 meV per atom in nine of ten, but about one magnetic run in fifty ended in another state."}, "notes": ["A learned potential took the relaxation's first steps, and DFT finished it. No distortion of lower symmetry was looked for, except any that an order of spins or orbitals brings, so the crystal may be unstable against one.", "The values with spin–orbit coupling rest on a further run, with no atom moved. All the others leave it out.", "The hull is built from a list of measured and predicted phases of these elements, in the same method. Most of those were relaxed by a learned potential and then loosely by DFT, which in a few left the potential's cell as it was.", "In our tests the cohesive energies of 22 transition metals missed by 0.4 eV per atom on average, and a compound carries its elements' errors in proportion.", "The states at the Fermi level are averaged over about 0.1 eV.", "A label such as Sr1 counts that element's sites, in the structure's order.", "Our list of phases has no other structure of this formula, so none was compared."], "values": {"formation_energy_eV_per_atom": -0.662, "energy_above_hull_meV_per_atom": 16, "cohesive_energy_eV_per_atom": 4.2, "band_gap_eV": 0.0, "states_at_fermi_level_per_eV_per_atom": 0.47, "unenhanced_sommerfeld_coefficient_mJ_per_K2_per_mol_of_atoms": 1.1, "density_g_per_cm3": 5.15, "volume_Å3_per_atom": 21.62, "magnetic_order": "none", "formation_energy_with_spin_orbit_eV_per_atom": -0.66, "band_gap_with_spin_orbit_eV": 0.0, "states_at_fermi_level_with_spin_orbit_per_eV_per_atom": 0.46, "dimensions_of_bonding": 3, "is_polar": true, "nearest_neighbours_Å": {"Ni–Al": 2.44, "Pt–Al": 2.56, "Sr–Ni": 3.04, "Sr–Pt": 3.08}, "neighbours": {"Sr1": "3 Ni (1 at 3.04 and 2 at 3.39 Å), 10 Al (2 at 3.39, 4 at 3.43 and 4 at 3.57 Å) and 2 Sr at 3.78 Å", "Sr2": "3 Pt (1 at 3.08 and 2 at 3.36 Å), 10 Al (2 at 3.39, 4 at 3.48 and 4 at 3.66 Å) and 2 Sr at 3.78 Å", "Ni": "6 Al (2 at 2.44 and 4 at 2.50 Å) and 3 Sr (1 at 3.04 and 2 at 3.39 Å)", "Pt": "6 Al at 2.56 Å and 3 Sr (1 at 3.08 and 2 at 3.36 Å)", "Al1": "2 Ni at 2.50 Å, 1 Pt at 2.56 Å, 3 Al (1 at 2.62 and 2 at 2.72 Å) and 5 Sr (1 at 3.39, 2 at 3.48 and 2 at 3.57 Å)", "Al2": "1 Ni at 2.44 Å, 2 Pt at 2.56 Å, 3 Al (2 at 2.72 and 1 at 2.87 Å) and 5 Sr (1 at 3.39, 2 at 3.43 and 2 at 3.66 Å)"}, "lowest_mixture_of_other_formulas": [{"formula": "SrPtAl2", "space_group": "Cmcm", "share_of_atoms": 0.5, "formation_energy_eV_per_atom": -0.888, "structure_is_by_analogy": true}, {"formula": "Sr8Al7", "space_group": "P2_13", "share_of_atoms": 0.234, "formation_energy_eV_per_atom": -0.244, "structure_is_from": "the Materials Project"}, {"formula": "NiAl", "space_group": "Pm-3m", "share_of_atoms": 0.156, "formation_energy_eV_per_atom": -0.676, "structure_is_from": "the Materials Project"}, {"formula": "Ni3Al4", "space_group": "Ia-3d", "share_of_atoms": 0.109, "formation_energy_eV_per_atom": -0.654, "structure_is_from": "the Materials Project"}], "energy_above_that_mixture_meV_per_atom": 16}, "structure": {"cell": {"a": 7.269, "b": 4.159, "c": 11.443}, "sites": [["Sr", "2a", 0, 0, 0], ["Sr", "2b", 0.5, 0, 0.0909], ["Ni", "2a", 0, 0, 0.2656], ["Pt", "2b", 0.5, 0, 0.8213], ["Al", "4c", 0.1805, 0, 0.7264], ["Al", "4c", 0.3023, 0, 0.3591]], "relaxed_in": "r²SCAN", "before_relaxation": {"source": "a calculated one from the Open Quantum Materials Database", "space_group": "Amm2", "cell": {"a": 7.317, "b": 4.176, "c": 11.405}, "sites": [["Sr", "2a", 0, 0, 0], ["Sr", "2b", 0.5, 0, 0.0924], ["Ni", "2a", 0, 0, 0.2654], ["Pt", "2b", 0.5, 0, 0.8218], ["Al", "4c", 0.1813, 0, 0.7239], ["Al", "4c", 0.3014, 0, 0.3623]]}}, "notes_on_the_results": {"notes": ["The formation energy is relative to fcc Sr (ferromagnetic in r²SCAN, unlike the real metal; the moments lower that metal by about 8 meV per Sr atom), ferromagnetic fcc Ni, fcc Pt and fcc Al.", "No moments survive from a start with parallel spins."]}, "run_times": {"relaxation_and_ground_state": ["The learned potential PET-OMat, first guess at the structure, which DFT may not use (8 atoms): 9 s on 4 vCPUs (AMD EPYC).", "r²SCAN single point, 4 runs (8 atoms): from 12 s (48 k-points, spin-polarised) to 24 s (225 k-points, spin-polarised, light settings) on 4 vCPUs (AMD EPYC), summing to 72 s.", "r²SCAN relaxation, 2 runs (8 atoms): 12 s (240 k-points, 6 steps) and 14 s (540 k-points, 4 steps) on 16 vCPUs (AMD EPYC).", "r²SCAN single point with band energies (8 atoms, 300 k-points, bands at 244 k-points): 14 s on 16 vCPUs (AMD EPYC).", "r²SCAN single point with density of states (8 atoms, 108 k-points, 864-point k-mesh for the density of states): 21 s on 4 vCPUs (AMD EPYC).", "r²SCAN+SOC single point with density of states (8 atoms, 108 k-points, 864-point k-mesh for the density of states): 25 s on 16 vCPUs (AMD EPYC).", "Together these used 24 vCPU-minutes."]}}